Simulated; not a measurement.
{"formula": "MgPd7Te2", "space_group": "I4/mmm", "property": "plasma frequency and Fermi velocity", "method": {"name": "r²SCAN", "program": "The DFT code and BoltzTraP2 26.3.1", "known_error": "In our tests on 28 metals, its plasma frequencies missed the measured ones by 13% in the median and were mostly too high, most of all in the magnets Fe and FeSn, at 1.7 and 2.6 times the measured."}, "notes": ["BoltzTraP2 interpolated the bands from 741 irreducible k-points. The sums over the Fermi surface are at 300 K, without spin–orbit coupling. The plasma frequency is Drude's, unscreened. All electrons are taken to have one mean free path λ, which isn't calculated. Correlations that make electrons heavier are left out."], "values": {"plasma_frequency_eV": 3.51, "rms_fermi_velocity_1e5_m_per_s": 4.25, "resistivity_times_mean_free_path_1e-16_ohm_m2": 19.6, "lowest_plasma_frequency_eV": 3.41, "highest_plasma_frequency_eV": 3.72, "resistivity_times_mean_free_path_along_best_axis_1e-16_ohm_m2": 18.7, "resistivity_times_mean_free_path_along_worst_axis_1e-16_ohm_m2": 21.9}, "structure": {"cell": {"a": 4.007, "c": 22.257}, "sites": [["Mg", "2a", 0, 0, 0], ["Pd", "2b", 0, 0, 0.5], ["Pd", "4d", 0, 0.5, 0.25], ["Pd", "8g", 0, 0.5, 0.0866], ["Te", "4e", 0, 0, 0.3343]], "relaxed_in": "r²SCAN", "starting_structure": "a calculated one from the Alexandria database"}, "ground_state": {"method": "r²SCAN", "program": "dft", "energy_above_hull_meV_per_atom": 44, "magnetic_order": "none"}, "notes_on_the_results": {"notes": ["The plasma frequency is 3.41 eV in the ab plane and 3.72 along c, with a root mean square of 3.51. On their own k-mesh, these sums have 0.47 states per eV and atom at the Fermi level.", "The resistivity times λ is 18.7 × 10⁻¹⁶ Ω m² in the ab plane and 21.9 along c, with a harmonic mean of 19.6."]}, "run_times": {"this_property": ["r²SCAN single point with band energies (10 atoms, 256 k-points, bands at 60 k-points): 15 s on 4 vCPUs (AMD EPYC).", "r²SCAN single point with band energies, 6 runs (10 atoms, 256 k-points): from 8 s (bands at 119 k-points) to 33 s (bands at 741 k-points) on 16 vCPUs (AMD EPYC), summing to 1.9 min.", "BoltzTraP2, band interpolation and Boltzmann transport, 4 runs (10 atoms, 6 bands): from 4 s (60 irreducible k-points) to 9 s (741 irreducible k-points) on 4 vCPUs (AMD EPYC), summing to 25 s.", "Together these used 34 vCPU-minutes."]}}